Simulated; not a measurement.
{"material": "amorphous Ta₆₅Ni₃₅", "nominal_atomic_percent": {"Ni": 35.0, "Ta": 65.0}, "how_its_cells_were_made": "The learned potential PET-MAD-S 1.6 cooled 6 melts of about 100 atoms (starting temperature 2400 to 2800 K) at 19 to 22 K/ps, with its pressure corrected to DFT's, to 45% of their starting temperature, and then to 300 K in a few ps. VASP, in r²SCAN at one k-point, without spin, then relaxed each glass's atoms and volume at 0 K. So fast a quench leaves more disorder than a real glass has, and the composition may really crystallise or unmix.", "cell": "Number 5 of 6. One cell's values scatter about the glass's.", "atoms_in_the_cell": {"Ni": 35, "Ta": 64}, "structure": {"method": "A learned potential's quench, relaxed in r²SCAN by VASP.", "cubic_cell_side_angstrom": 11.556, "positions_angstrom": {"Ni": [[1.19, 7.57, 2.28], [4.03, 0.35, 6.63], [1.57, 1.1, 0.84], [1.38, 1.14, 6.55], [8.11, 7.21, 2.8], [8.93, 9.85, 7.33], [1.15, 5.75, 7.06], [10.29, 7.03, 3.84], [0.12, 8.83, 0.49], [4.64, 10.83, 4.06], [2.88, 2.59, 7.6], [4.47, 3.41, 2.62], [8.57, 0.93, 10.37], [0.96, 6.69, 4.74], [3.64, 5.85, 10.58], [4.05, 1.32, 9.04], [1.71, 7.26, 9.38], [3.62, 0.98, 2.38], [8.8, 0.53, 1.22], [10.64, 1.65, 5.94], [7.51, 0.17, 8.27], [7.7, 5.85, 0.83], [10.94, 1.03, 11.22], [11.31, 11.08, 1.64], [8.41, 1.95, 3.14], [9.21, 4.79, 7.45], [10.66, 3.0, 4.01], [5.26, 9.16, 10.72], [2.96, 6.9, 5.91], [10.13, 4.96, 0.28], [5.22, 6.6, 5.46], [5.55, 4.14, 4.92], [6.72, 11.04, 11.45], [3.16, 9.2, 9.26], [5.03, 7.19, 0.7]], "Ta": [[3.58, 2.73, 11.55], [1.27, 3.59, 5.31], [3.01, 5.48, 1.34], [8.04, 4.82, 9.95], [2.12, 11.0, 8.11], [9.65, 10.34, 11.33], [6.16, 1.76, 10.19], [0.34, 9.18, 4.07], [3.74, 4.62, 6.71], [3.44, 2.18, 4.93], [11.21, 10.64, 6.3], [5.19, 10.63, 8.7], [5.51, 6.17, 2.88], [9.28, 4.84, 2.7], [5.99, 1.48, 4.26], [3.78, 11.41, 11.17], [10.37, 0.28, 8.7], [2.41, 10.65, 5.08], [2.03, 4.6, 9.17], [8.24, 2.61, 8.17], [2.92, 8.38, 0.07], [10.54, 7.72, 6.36], [6.18, 8.57, 4.07], [5.76, 2.17, 7.03], [10.94, 8.89, 9.08], [3.35, 8.07, 3.45], [10.98, 5.9, 9.02], [9.93, 11.53, 3.63], [0.39, 5.25, 2.61], [9.84, 8.84, 2.18], [10.79, 2.24, 1.78], [8.25, 3.34, 5.32], [6.36, 10.72, 6.06], [2.13, 10.38, 2.02], [10.59, 5.08, 5.5], [6.35, 6.94, 10.03], [8.5, 0.6, 5.95], [4.18, 9.1, 6.3], [1.45, 1.68, 9.69], [5.95, 1.42, 1.41], [7.24, 8.63, 0.84], [1.98, 2.97, 2.53], [1.49, 8.46, 7.01], [8.64, 7.08, 8.29], [9.31, 7.37, 11.05], [4.06, 7.03, 8.3], [0.92, 3.77, 0.06], [3.09, 5.19, 4.06], [11.54, 3.15, 7.63], [7.93, 6.23, 5.08], [7.84, 9.51, 9.54], [8.31, 2.93, 0.48], [0.61, 6.56, 11.51], [5.0, 4.13, 9.16], [5.76, 4.43, 0.27], [6.56, 5.16, 7.23], [0.83, 0.83, 3.93], [8.79, 9.21, 4.86], [4.92, 9.9, 1.75], [6.62, 8.17, 7.05], [10.32, 3.1, 9.92], [6.88, 3.88, 2.8], [1.0, 10.64, 10.74], [7.38, 10.88, 2.96]]}}, "density": {"method": "The volume that VASP's r²SCAN gave after the learned potential's quench.", "known_error": "Against 31 measured amorphous metals it was 3% high on average, and its root-mean-square error in a change was 9%.", "g_per_cm3": 14.7}, "resistivity": {"method": "Calculated by the Kubo–Greenwood formula, in r²SCAN without spin, by our plane-wave PAW DFT code, at 500 eV on a shifted 3×3×3 mesh. The formula's delta function is broadened to a half-width of 0.1 eV at 1/e of its height. The conductivity is averaged over the axes. The structure is VASP's relaxed one, with no thermal motion, so the temperature enters only by the Fermi function. Spin–orbit coupling, localisation beyond the cell, and a real sample's impurities, voids and surfaces are left out.", "known_error": "It narrowly missed our bar on 93 measured amorphous metals with under 40% of Mn, Fe and Co. It was about 10% low on average, and the root-mean-square error of the logarithm was 26% (32% among films), against 53% for one constant. By a split made afterwards, the 71 that are based on transition metals give 21% against 28%, with 83% of clearly different pairs in the right order, where our bar is 85%. All ten that measure over 300 µΩ cm came out at 0.4 to 0.7 of that. Only one of the 93 held nitrogen, and none was a boride or phosphide of an early transition metal.", "at_300_k_microohm_cm": 148.0, "at_other_broadenings_microohm_cm": {"0.05 eV": 144.0, "0.2 eV": 146.0, "0.4 eV": 142.0}, "notes_on_the_results": {"cautions": ["Among the checked alloys that were calculated at 100 to 200 µΩ cm, one constant did as well as this method (22%), so a small difference from another such alloy may not be real."]}}, "density_of_states": {"method": "Our sums over the same levels, in r²SCAN without spin, by our plane-wave PAW DFT code, each broadened by exp(−x²/s²) with s = 0.15 eV, and counting both spins.", "known_error": "It wasn't checked against measurements. A measured Sommerfeld coefficient is larger than the bare one, by the electrons' coupling to vibrations and spins.", "at_the_fermi_level_per_ev_and_atom": 0.87}, "run_times": ["r²SCAN ground state and Kubo–Greenwood sums in our DFT code (99 atoms): 376 s on 16 vCPUs (AMD EPYC)."]}